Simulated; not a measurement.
{"formula": "C7H13Cl2Mo2NO6", "space_group": "P-1", "property": "band gap", "method": {"name": "HSE06, without phonons or spin–orbit coupling, but for the values that name the coupling", "program": "dft", "known_error": ""}, "notes": ["Coordinates of k are in the reciprocal axes of the conventional cell."], "values": {"band_gap_eV": 3.33, "gap_type": "indirect, but nearly direct", "valence_top_at": "Γ", "conduction_bottom_at": "zone-boundary point k = (0, 0.5, −0.5)", "least_direct_gap_eV": 3.35, "least_direct_gap_at": "zone-boundary point k = (0, 0.5, −0.5)", "band_gap_with_spin_orbit_eV": 3.33}, "structure": {"cell": {"a": 8.961, "b": 9.145, "c": 9.57, "alpha": 109.35, "beta": 111.19, "gamma": 97.86}, "sites": [["N", "2i", 0.1176, 0.368, 0.3565], ["H", "2i", 0.0398, 0.5388, 0.7833], ["H", "2i", 0.0396, 0.3509, 0.4109], ["H", "2i", 0.1172, 0.1062, 0.9804], ["H", "2i", 0.132, 0.9047, 0.9265], ["H", "2i", 0.157, 0.5156, 0.0933], ["H", "2i", 0.274, 0.2703, 0.4921], ["H", "2i", 0.3114, 0.067, 0.9974], ["H", "2i", 0.309, 0.7669, 0.0709], ["H", "2i", 0.3489, 0.9613, 0.2253], ["H", "2i", 0.4227, 0.4395, 0.1783], ["H", "2i", 0.4047, 0.1825, 0.8362], ["H", "2i", 0.4096, 0.8072, 0.2857], ["H", "2i", 0.4817, 0.3101, 0.3764], ["Mo", "2i", 0.0148, 0.1575, 0.6656], ["Mo", "2i", 0.2378, 0.8828, 0.5971], ["C", "2i", 0.0783, 0.4337, 0.2467], ["C", "2i", 0.1754, 0.0216, 0.9252], ["C", "2i", 0.1877, 0.4618, 0.1811], ["C", "2i", 0.2578, 0.3236, 0.404], ["C", "2i", 0.3352, 0.419, 0.2287], ["C", "2i", 0.3694, 0.3471, 0.3396], ["C", "2i", 0.3949, 0.8568, 0.1941], ["O", "2i", 0.0295, 0.7111, 0.4592], ["O", "2i", 0.0589, 0.7856, 0.1926], ["O", "2i", 0.1307, 0.002, 0.7599], ["O", "2i", 0.1512, 0.0426, 0.5189], ["O", "2i", 0.3776, 0.84, 0.5219], ["O", "2i", 0.4466, 0.0883, 0.806], ["Cl", "2i", 0.2882, 0.3637, 0.8332], ["Cl", "2i", 0.2981, 0.7254, 0.759]], "relaxed_in": "r²SCAN+rVV10", "starting_structure": "a measured one from the Crystallography Open Database"}, "ground_state": {"method": "r²SCAN+rVV10", "program": "dft", "energy_above_hull_meV_per_atom": 160, "band_gap_eV": 2.32, "magnetic_order": "none"}, "notes_on_the_results": {"notes": ["Spin–orbit coupling doesn't change the gap in r²SCAN on this structure, and so is taken not to change HSE06's."]}, "run_times": {"this_property": ["HSE06 single point with band energies (62 atoms, 18 k-points, bands at 6 k-points): 44 s on 32 vCPUs (Intel Xeon).", "r²SCAN single point, 2 runs (62 atoms): 13 s (3×3×3 k-mesh) and 69 s (64 k-points) on 16 vCPUs (Intel Xeon).", "r²SCAN single point with band energies, 2 runs (62 atoms, 3×3×3 k-mesh): 29 s (bands at 14 k-points) and 43 s (bands at 76 k-points) on 16 vCPUs (Intel Xeon).", "r²SCAN+SOC single point with band energies (62 atoms, 3×3×3 k-mesh, with a search for the band edges over many further k-points): 65 s on 16 vCPUs (Intel Xeon).", "Together these used 82 vCPU-minutes.", "Of these, the runs added for a study of the band edges with spin–orbit coupling (methods run: r²SCAN, r²SCAN+SOC) used 58 vCPU-minutes.", "A calculation may also rest on runs that weren't added for it."]}}